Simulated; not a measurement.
{"formula": "Ba2Mg5Zn3", "space_group": "Ibam", "property": "plasma frequency and Fermi velocity", "method": {"name": "r²SCAN", "program": "The DFT code and BoltzTraP2 26.3.1", "known_error": "In our tests on 28 metals, its plasma frequencies missed the measured ones by 13% in the median and were mostly too high, most of all in the magnets Fe and FeSn, at 1.7 and 2.6 times the measured."}, "notes": ["BoltzTraP2 interpolated the bands from 3215 irreducible k-points. The sums over the Fermi surface are at 300 K, without spin–orbit coupling. The plasma frequency is Drude's, unscreened. All electrons are taken to have one mean free path λ, which isn't calculated. Correlations that make electrons heavier are left out."], "structure": {"cell": {"a": 10.966, "b": 14.557, "c": 6.913}, "sites": [["Ba", "8j", 0.226, 0.3788, 0], ["Mg", "4a", 0, 0, 0.25], ["Mg", "8g", 0, 0.2154, 0.25], ["Mg", "8j", 0.1115, 0.6274, 0], ["Zn", "4b", 0.5, 0, 0.25], ["Zn", "8j", 0.1417, 0.1106, 0]], "relaxed_in": "r²SCAN", "starting_structure": "a calculated one from the Alexandria database"}, "values": {"plasma_frequency_eV": 2.89, "rms_fermi_velocity_1e5_m_per_s": 3.95, "resistivity_times_mean_free_path_1e-16_ohm_m2": 25.8, "lowest_plasma_frequency_eV": 2.65, "highest_plasma_frequency_eV": 3.24, "resistivity_times_mean_free_path_along_best_axis_1e-16_ohm_m2": 21.0, "resistivity_times_mean_free_path_along_worst_axis_1e-16_ohm_m2": 30.9}, "ground_state": {"method": "r²SCAN", "program": "dft", "energy_above_hull_meV_per_atom": 59, "magnetic_order": "none"}, "notes_on_the_results": {"notes": ["The plasma frequency is 3.24 eV along c, 2.75 along b and 2.65 along a, with a root mean square of 2.89. On their own k-mesh, these sums have 0.57 states per eV and atom at the Fermi level.", "The resistivity times λ is 21.0 × 10⁻¹⁶ Ω m² along c, 27.7 along b and 30.9 along a, with a harmonic mean of 25.8."]}, "run_times": {"this_property": ["r²SCAN single point with band energies, 12 runs (20 atoms, 96 k-points): from 19 s (bands at 34 k-points) to 4.4 min (bands at 1,607 k-points) on 16 vCPUs, summing to 18 min.", "BoltzTraP2, band interpolation and Boltzmann transport, 5 runs (20 atoms, 12 bands): from 2 s (34 irreducible k-points) to 10 s (1,106 irreducible k-points) on 4 vCPUs (AMD EPYC), summing to 22 s.", "BoltzTraP2, band interpolation and Boltzmann transport (20 atoms, 12 bands, 3,215 irreducible k-points): 59 s on 32 vCPUs (AMD EPYC).", "Together these used 5.5 vCPU-hours."]}}